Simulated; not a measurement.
{"formula": "Nb2Cr2C3", "space_group": "C2/m", "property": "magnetic ground state among collinear orders", "method": {"name": "r²SCAN", "program": "dft", "known_error": "On metals of V to Ni other than oxides and halides in our tests, it told rightly whether a magnet has a net moment or is an antiferromagnet in 82 of 96, made strong magnets' net moments 14% too large on average, and gave moments to 13 of 22 that have no magnetic order. Its competing phases and elements may have used one too. Put on one zero, their energies agreed within 0.13 meV per atom in nine of ten, but about one magnetic run in fifty ended in another state."}, "notes": ["The moments are spins alone, and a site's is that within a sphere whose radius is about 0.4 of its atom's shortest bond.", "A label such as C1 counts that element's sites, in the structure's order.", "r²SCAN can give a metal moments that are too large, or that the real one lacks, and can choose the wrong order."], "caution": "Some of these results are doubtful; see the notes after them.", "structure": {"cell": {"a": 10.358, "b": 3.085, "c": 5.13, "beta": 108.28}, "sites": [["Nb", "4i", 0.387, 0, 0.1561], ["Cr", "4i", 0.1542, 0, 0.3408], ["C", "2a", 0, 0, 0], ["C", "4i", 0.2456, 0, 0.7432]], "relaxed_in": "r²SCAN", "starting_structure": "a calculated one from the Alexandria database"}, "values": {"magnetic_order": "antiferromagnetic", "kind_of_order_is_decided_in_this_method": true, "net_moment_μB_per_formula_unit": 0.0, "site_moments_μB": {"Nb": [0.04, -0.04], "Cr": [1.2, -1.2], "C1": [0.07, -0.07], "C2": [0.03, -0.03]}, "list_of_orders": [{"order": "the ground state's order (spins opposed in all of the Cr–Cr pairs at 2.64 Å, none at 3.95 Å and none at 3.98 Å)", "energy_meV_per_magnetic_atom": -42}, {"order": "spins opposed in all of the Cr–Cr pairs at 2.64 Å, all at 3.95 Å and none at 3.98 Å", "energy_meV_per_magnetic_atom": -32}, {"order": "spins opposed in all of the Cr–Cr pairs at 2.64 Å, all at 3.95 Å and all at 3.98 Å", "energy_meV_per_magnetic_atom": -20}, {"order": "spins opposed in none of the Cr–Cr pairs at 2.64 Å, all at 3.95 Å and all at 3.98 Å", "energy_meV_per_magnetic_atom": -17.4}, {"order": "parallel spins", "energy_meV_per_magnetic_atom": 0}]}, "ground_state": {"method": "r²SCAN", "program": "dft", "energy_above_hull_meV_per_atom": 0}, "notes_on_the_results": {"notes": ["By their coarse meshes of k-points, the list's energies can be several meV off.", "Spins are opposed in all of the Cr–Cr pairs at 2.64 Å and in none at 3.09 Å. The spins form alternating (101) layers, 2.0 Å apart.", "This is the lowest state found from 18 collinear starts. The list's distances and energies, per Cr, are from rougher runs with fewer k-points, on the structure relaxed from parallel spins. With the two compared states relaxed and with the full k-points, this state lies 45 meV per Cr below parallel spins. The list leaves out further states, from −5.7 up."]}}